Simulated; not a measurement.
{"formula": "Rb2WBr4F2", "space_group": "C2/m", "property": "relaxed structure and formation energy", "method": {"name": "r²SCAN+U+rVV10 (U = 3 eV on W)", "program": "dft", "known_error": "On oxides and halides with a U in our tests, it missed measured formation enthalpies by 0.03 eV per atom and volumes by 2% on average. Its competing phases and elements may have used any of our builds. Put on one zero, their energies agreed within 0.13 meV per atom in nine of ten, but about one magnetic run in fifty ended in another state."}, "notes": ["DFT took every step of the relaxation. No distortion of lower symmetry was looked for, except any that an order of spins or orbitals brings, so the crystal may be unstable against one.", "The values with spin–orbit coupling rest on a further run, with no atom moved and the spins started along c. All the others leave it out.", "The hull is built from a list of measured and predicted phases of these elements, in the same method. Most of those were relaxed by a learned potential and then loosely by DFT, which in a few left the potential's cell as it was.", "The energies of the metals with a U, and of O₂, F₂ and Cl₂, each have a shift that is fitted to measured formation enthalpies.", "In our tests on fluorides of Cr and Co, the method favoured the metal's higher valence by about 0.2 eV per metal atom, which bears on the energy above the hull.", "The formation energy is relative to bcc Rb, W's fitted energy, solid Br₂ and F₂'s fitted energy.", "Our list of phases has no other structure of this formula, so none was compared.", "Its gap is called direct or indirect in the zone of the magnetic cell, which is twice as large as the crystal's primitive cell and folds its bands.", "The formation energy isn't corrected for spin–orbit coupling.", "The magnetic orders were compared without spin–orbit coupling, which is strong on W, and can change which is lowest.", "r²SCAN+U+rVV10 can choose the wrong magnetic order, or give one to a crystal that really has none."], "caution": "Some of these results are doubtful; see the notes after them.", "values": {"formation_energy_eV_per_atom": -1.836, "energy_above_hull_meV_per_atom": 22, "band_gap_eV": 1.86, "gap_is_direct": false, "least_direct_gap_eV": 1.94, "density_g_per_cm3": 4.82, "volume_Å3_per_atom": 27.26, "magnetic_order": "antiferromagnetic", "kind_of_order_is_decided_in_this_method": true, "net_moment_μB_per_formula_unit": 0.0, "band_gap_with_spin_orbit_eV": 1.83, "dimensions_of_bonding": 3, "is_polar": false, "nearest_neighbours_Å": {"W–F": 1.94, "W–Br": 2.57, "Rb–F": 2.88}, "neighbours": {"Rb": "1 F at 2.88 Å and 8 Br at 3.48 to 3.58 Å", "W": "2 F at 1.94 Å (180° apart) and 4 Br at 2.57 Å [WF₂Br₄ octahedron]", "Br": "1 W at 2.57 Å and 4 Rb at 3.48 to 3.58 Å", "F": "1 W at 1.94 Å and 1 Rb at 2.88 Å"}, "lowest_mixture_of_other_formulas": [{"formula": "Rb2WBr6", "space_group": "Fm-3m", "share_of_atoms": 0.667, "formation_energy_eV_per_atom": -1.292, "structure_is_from": "the Materials Project"}, {"formula": "Rb2WF6", "space_group": "P-3m1", "share_of_atoms": 0.333, "formation_energy_eV_per_atom": -2.99, "structure_is_from": "our own calculations"}], "energy_above_that_mixture_meV_per_atom": 22}, "structure": {"cell": {"a": 11.61, "b": 7.417, "c": 5.847, "beta": 102.91}, "sites": [["Rb", "4i", 0.3296, 0, 0.6693], ["W", "2a", 0, 0, 0], ["Br", "8j", 0.0982, 0.2474, 0.8023], ["F", "4i", 0.1364, 0, 0.2624]], "relaxed_in": "r²SCAN+U+rVV10 (U = 3 eV on W)", "before_relaxation": {"source": "a calculated one from the Alexandria database", "space_group": "C2/m", "cell": {"a": 12.053, "b": 7.737, "c": 6.274, "beta": 106.66}, "sites": [["Rb", "4i", 0.3198, 0, 0.6854], ["W", "2a", 0, 0, 0], ["Br", "8j", 0.0899, 0.2417, 0.8109], ["F", "4i", 0.1419, 0, 0.2593]]}}, "notes_on_the_results": {"notes": ["Occupations of the d shells' natural orbitals, out of 1 for each spin, with U = 3 eV on W: W, majority 0.99 × 2, 0.41, 0.32, 0.22 and minority 0.37, 0.29, 0.17, 0.15, 0.13.", "The electrons with a U may settle in several states, and this is the lowest that a search found in this cell.", "The gap in r²SCAN+U+rVV10 may be too narrow, but a U on Mo or W can also open a gap in a crystal that is really a metal."]}, "run_times": {"relaxation_and_ground_state": ["The learned potential PET-MAD, first guess at the structure, which DFT may not use (9 atoms): 11 s on 4 vCPUs (AMD EPYC).", "r²SCAN+U+rVV10 single point, 10 runs (9 atoms): from 8 s (45 k-points, light settings) to 21 s (36 k-points, spin-polarised) on 4 vCPUs (Intel Xeon), summing to 2.2 min.", "r²SCAN+U+rVV10 single point, 18 runs: from 5 s (9 atoms, 180 k-points) to 34 s (18 atoms, 90 k-points, spin-polarised) on 16 vCPUs, summing to 3.4 min.", "r²SCAN+U+rVV10 search for the lowest filling of the orbitals, 3 runs (spin-polarised, light settings): from 27 s (18 atoms, 8 k-points) to 5.5 min (9 atoms, 12 k-points) on 4 vCPUs (Intel Xeon), summing to 10 min.", "r²SCAN+U+rVV10 relaxation (9 atoms, 36 k-points, 7 steps): 20 s on 4 vCPUs (Intel Xeon).", "r²SCAN+U+rVV10 relaxation, 6 runs: from 9 s (9 atoms, 30 k-points, spin-polarised, 2 steps) to 19 s (18 atoms, 18 k-points, spin-polarised, 6 steps) on 16 vCPUs (Intel Xeon), summing to 73 s.", "r²SCAN+U+rVV10 single point with band energies, 4 runs (18 atoms, spin-polarised): from 12 s (18 k-points, bands at 12 k-points) to 52 s (90 k-points, bands at 30 k-points) on 16 vCPUs (Intel Xeon), summing to 2.2 min.", "r²SCAN+U+rVV10+SOC single point with band energies (18 atoms, 18 k-points, bands at 12 k-points): 41 s on 16 vCPUs (Intel Xeon).", "Together these used 2.9 vCPU-hours."]}}